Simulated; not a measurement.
{"series": "On surfaces of Al₂O₃ that end in a halide, a metal atom takes 2 CH₃ in exchange for the surface's halide", "what_changes": "the face or the site", "about": "These values are gathered from the members' own records, and the series may have further members that aren't given here. A pair of members is compared in the methods that have both. The methods disagree on it if two put it in opposite orders, each by more than any stated margin, and it's otherwise too close to tell if one is within that margin. Signs are counted likewise. A percentage is null where the mean size is within the margin. Agreement between methods doesn't show that they're right.", "quantities": [{"quantity": "the energy to take up the last ligand from its acid, in eV", "methods_and_checks": ["A model of a step in thermal atomic layer etching. Materials and reagents are varied systematically, so this pair needn't be a known or workable etch. Each value is the energy of its equation's right side less the left, so a large positive one is a very unfavourable step. What isn't in square brackets is a gas. Each gas is the one written molecule, though some would condense or form dimers, as those of Al and Ga do strongly. Plane-wave PAW DFT, with no zero-point terms. Learned potentials proposed the structures, r²SCAN+rVV10 converged them, and any other method is a single point on those. RPBE has no dispersion term, so can put a state that dispersion binds, as it does a large adsorbed molecule, far too high. This sort missed our check against the temperatures at which chlorosilanes and TiCl₄ begin to etch fluoride powders, which tests only an order. Over 17 cases, the energy of an atom's whole removal from one flat face in r²SCAN+rVV10 put 28 of 38 like pairs (74%) in the measured order, where the mark was 75% and chance gives 50%. Those cases rest on seven slabs, and no other ligand or sort of surface was tested. With two or more ligands on the atom, one search alone can miss a far lower form. "], "members": [{"member": "amorphous Al₂O₃ with 7.2 F per nm²", "note": "[Al with 1 CH₃] + CH₄ → [Al with 2 CH₃] + HF. With 1 CH₃, the Al atom has moved 2.9 Å from its site. With 2 CH₃, the Al atom has moved 2.7 Å from its site. By a learned potential, the surface with 2 CH₃ on its Al atom and 2 F fewer is metastable by about 0.2 eV. The whole face can rebuild to a lower form. Its own record lists a doubt.", "r²SCAN+rVV10": 2.42, "HSE06-D3(BJ)": 2.22, "rev-vdW-DF2": 2.39, "RPBE": 2.61, "ωB97M-V": 2.35}, {"member": "fluorinated α-Al₂O₃(0001), with 10.2 F per nm²", "note": "[Al with 1 CH₃] + CH₄ → [Al with 2 CH₃] + HF. It starts from a rebuilt surface, 0.97 eV below the prepared one in r²SCAN+rVV10, in which the Al atom has moved 5.5 Å and has 3 F and 3 O as neighbours. With 1 CH₃, 1 of the surface's own F has gone to a new site, and that state's energy includes this, on which the methods can differ much. With 2 CH₃, the Al atom has moved 2.2 Å from its place in the rebuilt surface. By a learned potential, the surface with 2 CH₃ on its Al atom and 2 F fewer is metastable by about 1.5 eV. Its own record lists a doubt.", "r²SCAN+rVV10": 3.04, "HSE06-D3(BJ)": 2.87, "rev-vdW-DF2": 2.89, "RPBE": 2.92, "ωB97M-V": 2.95}, {"member": "fluorinated α-Al₂O₃(0001), with 15.3 F per nm²", "note": "[Al with 1 CH₃] + CH₄ → [Al with 2 CH₃] + HF. Its own record lists a doubt.", "r²SCAN+rVV10": 3.3, "HSE06-D3(BJ)": 3.06, "rev-vdW-DF2": 3.14, "RPBE": 3.35, "ωB97M-V": 3.18}], "agreement": {"margin": 0.03, "all methods but RPBE": {"on_each_member's_sign": {"agree": 3, "disagree": 0}, "on_each_pair's_order": {"agree": 3, "disagree": 0}}, "all methods": {"on_each_member's_sign": {"agree": 3, "disagree": 0}, "on_each_pair's_order": {"agree": 3, "disagree": 0}}, "HSE06-D3(BJ) against r²SCAN+rVV10": {"on_each_member's_sign": {"agree": 3, "disagree": 0}, "on_each_pair's_order": {"agree": 3, "disagree": 0}, "mean_difference": -0.203, "mean_absolute_difference_as_percent_of_the_mean_size": 7.0, "mean_absolute_difference_in_changes_between_members_as_percent_of_their_mean_size": 8.0}, "rev-vdW-DF2 against r²SCAN+rVV10": {"on_each_member's_sign": {"agree": 3, "disagree": 0}, "on_each_pair's_order": {"agree": 3, "disagree": 0}, "mean_difference": -0.113, "mean_absolute_difference_as_percent_of_the_mean_size": 3.9, "mean_absolute_difference_in_changes_between_members_as_percent_of_their_mean_size": 14.8}, "ωB97M-V against r²SCAN+rVV10": {"on_each_member's_sign": {"agree": 3, "disagree": 0}, "on_each_pair's_order": {"agree": 3, "disagree": 0}, "mean_difference": -0.0933, "mean_absolute_difference_as_percent_of_the_mean_size": 3.2, "mean_absolute_difference_in_changes_between_members_as_percent_of_their_mean_size": 5.7}, "RPBE against r²SCAN+rVV10": {"on_each_member's_sign": {"agree": 3, "disagree": 0}, "on_each_pair's_order": {"agree": 3, "disagree": 0}, "mean_difference": 0.04, "mean_absolute_difference_as_percent_of_the_mean_size": 4.1, "mean_absolute_difference_in_changes_between_members_as_percent_of_their_mean_size": 35.2}}}, {"quantity": "the energy for the atom to leave with its ligands, in eV", "methods_and_checks": ["A model of a step in thermal atomic layer etching. Materials and reagents are varied systematically, so this pair needn't be a known or workable etch. Each value is the energy of its equation's right side less the left, so a large positive one is a very unfavourable step. What isn't in square brackets is a gas. Each gas is the one written molecule, though some would condense or form dimers, as those of Al and Ga do strongly. Plane-wave PAW DFT, with no zero-point terms. Learned potentials proposed the structures, r²SCAN+rVV10 converged them, and any other method is a single point on those. RPBE has no dispersion term, so can put a state that dispersion binds, as it does a large adsorbed molecule, far too high. This sort missed our check against the temperatures at which chlorosilanes and TiCl₄ begin to etch fluoride powders, which tests only an order. Over 17 cases, the energy of an atom's whole removal from one flat face in r²SCAN+rVV10 put 28 of 38 like pairs (74%) in the measured order, where the mark was 75% and chance gives 50%. Those cases rest on seven slabs, and no other ligand or sort of surface was tested. With two or more ligands on the atom, one search alone can miss a far lower form. "], "members": [{"member": "amorphous Al₂O₃ with 7.2 F per nm²", "note": "[Al with 2 CH₃] → [vacancy] + AlF(CH₃)₂. With 2 CH₃, the Al atom has moved 2.7 Å from its site. By a learned potential, the surface with 2 CH₃ on its Al atom and 2 F fewer is metastable by about 0.2 eV. The whole face can rebuild to a lower form. Its own record lists a doubt.", "r²SCAN+rVV10": 2.88, "HSE06-D3(BJ)": 2.82, "rev-vdW-DF2": 2.44, "RPBE": 1.32, "ωB97M-V": 2.85}, {"member": "fluorinated α-Al₂O₃(0001), with 10.2 F per nm²", "note": "[Al with 2 CH₃] → [vacancy] + AlF(CH₃)₂. It starts from a rebuilt surface, 0.97 eV below the prepared one in r²SCAN+rVV10, in which the Al atom has moved 5.5 Å and has 3 F and 3 O as neighbours. With 2 CH₃, the Al atom has moved 2.2 Å from its place in the rebuilt surface. By a learned potential, the surface with 2 CH₃ on its Al atom and 2 F fewer is metastable by about 1.5 eV. Its own record lists a doubt.", "r²SCAN+rVV10": 2.97, "HSE06-D3(BJ)": 2.99, "rev-vdW-DF2": 2.63, "RPBE": 1.71, "ωB97M-V": 2.87}, {"member": "fluorinated α-Al₂O₃(0001), with 15.3 F per nm²", "note": "[Al with 2 CH₃] → [vacancy] + AlF(CH₃)₂. Its own record lists a doubt.", "r²SCAN+rVV10": 2.34, "HSE06-D3(BJ)": 2.29, "rev-vdW-DF2": 1.63, "RPBE": -0.39, "ωB97M-V": 2.25}], "agreement": {"margin": 0.03, "all methods but RPBE": {"on_each_member's_sign": {"agree": 3, "disagree": 0}, "on_each_pair's_order": {"agree": 2, "disagree": 0, "too_close_to_tell": 1}}, "all methods": {"on_each_member's_sign": {"agree": 2, "disagree": 1}, "on_each_pair's_order": {"agree": 2, "disagree": 0, "too_close_to_tell": 1}}, "HSE06-D3(BJ) against r²SCAN+rVV10": {"on_each_member's_sign": {"agree": 3, "disagree": 0}, "on_each_pair's_order": {"agree": 3, "disagree": 0}, "mean_difference": -0.03, "mean_absolute_difference_as_percent_of_the_mean_size": 1.6, "mean_absolute_difference_in_changes_between_members_as_percent_of_their_mean_size": 12.7}, "rev-vdW-DF2 against r²SCAN+rVV10": {"on_each_member's_sign": {"agree": 3, "disagree": 0}, "on_each_pair's_order": {"agree": 3, "disagree": 0}, "mean_difference": -0.497, "mean_absolute_difference_as_percent_of_the_mean_size": 18.2, "mean_absolute_difference_in_changes_between_members_as_percent_of_their_mean_size": 58.7}, "ωB97M-V against r²SCAN+rVV10": {"on_each_member's_sign": {"agree": 3, "disagree": 0}, "on_each_pair's_order": {"agree": 2, "disagree": 0, "too_close_to_tell": 1}, "mean_difference": -0.0733, "mean_absolute_difference_as_percent_of_the_mean_size": 2.7, "mean_absolute_difference_in_changes_between_members_as_percent_of_their_mean_size": 11.1}, "RPBE against r²SCAN+rVV10": {"on_each_member's_sign": {"agree": 2, "disagree": 1}, "on_each_pair's_order": {"agree": 3, "disagree": 0}, "mean_difference": -1.85, "mean_absolute_difference_as_percent_of_the_mean_size": 67.8, "mean_absolute_difference_in_changes_between_members_as_percent_of_their_mean_size": 233.3}}}, {"quantity": "the energy of the whole removal from this site, in eV", "methods_and_checks": ["A model of a step in thermal atomic layer etching. Materials and reagents are varied systematically, so this pair needn't be a known or workable etch. Each value is the energy of its equation's right side less the left, so a large positive one is a very unfavourable step. What isn't in square brackets is a gas. Each gas is the one written molecule, though some would condense or form dimers, as those of Al and Ga do strongly. Plane-wave PAW DFT, with no zero-point terms. Learned potentials proposed the structures, r²SCAN+rVV10 converged them, and any other method is a single point on those. RPBE has no dispersion term, so can put a state that dispersion binds, as it does a large adsorbed molecule, far too high. This sort missed our check against the temperatures at which chlorosilanes and TiCl₄ begin to etch fluoride powders, which tests only an order. Over 17 cases, the energy of an atom's whole removal from one flat face in r²SCAN+rVV10 put 28 of 38 like pairs (74%) in the measured order, where the mark was 75% and chance gives 50%. Those cases rest on seven slabs, and no other ligand or sort of surface was tested. With two or more ligands on the atom, one search alone can miss a far lower form. "], "members": [{"member": "amorphous Al₂O₃ with 7.2 F per nm²", "note": "[surface] + 2 CH₄ → [vacancy] + AlF(CH₃)₂ + 2 HF. The whole face can rebuild to a lower form. Its own record lists a doubt.", "r²SCAN+rVV10": 7.12, "HSE06-D3(BJ)": 6.75, "rev-vdW-DF2": 6.39, "RPBE": 5.3, "ωB97M-V": 6.83}, {"member": "fluorinated α-Al₂O₃(0001), with 10.2 F per nm²", "note": "[surface] + 2 CH₄ → [vacancy] + AlF(CH₃)₂ + 2 HF. It starts from a rebuilt surface, 0.97 eV below the prepared one in r²SCAN+rVV10, in which the Al atom has moved 5.5 Å and has 3 F and 3 O as neighbours. Its own record lists a doubt.", "r²SCAN+rVV10": 8.26, "HSE06-D3(BJ)": 7.82, "rev-vdW-DF2": 7.52, "RPBE": 6.41, "ωB97M-V": 7.97}, {"member": "fluorinated α-Al₂O₃(0001), with 15.3 F per nm²", "note": "[surface] + 2 CH₄ → [vacancy] + AlF(CH₃)₂ + 2 HF. Its own record lists a doubt.", "r²SCAN+rVV10": 8.66, "HSE06-D3(BJ)": 8.14, "rev-vdW-DF2": 7.64, "RPBE": 5.99, "ωB97M-V": 8.34}], "agreement": {"margin": 0.03, "all methods but RPBE": {"on_each_member's_sign": {"agree": 3, "disagree": 0}, "on_each_pair's_order": {"agree": 3, "disagree": 0}}, "all methods": {"on_each_member's_sign": {"agree": 3, "disagree": 0}, "on_each_pair's_order": {"agree": 2, "disagree": 1}}, "HSE06-D3(BJ) against r²SCAN+rVV10": {"on_each_member's_sign": {"agree": 3, "disagree": 0}, "on_each_pair's_order": {"agree": 3, "disagree": 0}, "mean_difference": -0.443, "mean_absolute_difference_as_percent_of_the_mean_size": 5.5, "mean_absolute_difference_in_changes_between_members_as_percent_of_their_mean_size": 9.7}, "rev-vdW-DF2 against r²SCAN+rVV10": {"on_each_member's_sign": {"agree": 3, "disagree": 0}, "on_each_pair's_order": {"agree": 3, "disagree": 0}, "mean_difference": -0.83, "mean_absolute_difference_as_percent_of_the_mean_size": 10.4, "mean_absolute_difference_in_changes_between_members_as_percent_of_their_mean_size": 18.8}, "ωB97M-V against r²SCAN+rVV10": {"on_each_member's_sign": {"agree": 3, "disagree": 0}, "on_each_pair's_order": {"agree": 3, "disagree": 0}, "mean_difference": -0.3, "mean_absolute_difference_as_percent_of_the_mean_size": 3.7, "mean_absolute_difference_in_changes_between_members_as_percent_of_their_mean_size": 1.9}, "RPBE against r²SCAN+rVV10": {"on_each_member's_sign": {"agree": 3, "disagree": 0}, "on_each_pair's_order": {"agree": 2, "disagree": 1}, "mean_difference": -2.11, "mean_absolute_difference_as_percent_of_the_mean_size": 26.4, "mean_absolute_difference_in_changes_between_members_as_percent_of_their_mean_size": 55.2}}}, {"quantity": "the energy to take up the last ligand from another reagent, in eV", "methods_and_checks": ["A model of a step in thermal atomic layer etching. Materials and reagents are varied systematically, so this pair needn't be a known or workable etch. Each value is the energy of its equation's right side less the left, so a large positive one is a very unfavourable step. What isn't in square brackets is a gas. Each gas is the one written molecule, though some would condense or form dimers, as those of Al and Ga do strongly. Plane-wave PAW DFT, with no zero-point terms. Learned potentials proposed the structures, r²SCAN+rVV10 converged them, and any other method is a single point on those. RPBE has no dispersion term, so can put a state that dispersion binds, as it does a large adsorbed molecule, far too high. This sort missed our check against the temperatures at which chlorosilanes and TiCl₄ begin to etch fluoride powders, which tests only an order. Over 17 cases, the energy of an atom's whole removal from one flat face in r²SCAN+rVV10 put 28 of 38 like pairs (74%) in the measured order, where the mark was 75% and chance gives 50%. Those cases rest on seven slabs, and no other ligand or sort of surface was tested. With two or more ligands on the atom, one search alone can miss a far lower form. "], "members": [{"member": "amorphous Al₂O₃ with 7.2 F per nm²", "note": "[Al with 1 CH₃] + Al(CH₃)₃ → [Al with 2 CH₃] + AlF(CH₃)₂. With 1 CH₃, the Al atom has moved 2.9 Å from its site. With 2 CH₃, the Al atom has moved 2.7 Å from its site. By a learned potential, the surface with 2 CH₃ on its Al atom and 2 F fewer is metastable by about 0.2 eV. The whole face can rebuild to a lower form. Its own record lists a doubt.", "r²SCAN+rVV10": 0.25, "HSE06-D3(BJ)": 0.18, "rev-vdW-DF2": 0.29, "RPBE": 0.55, "ωB97M-V": 0.24}, {"member": "fluorinated α-Al₂O₃(0001), with 10.2 F per nm²", "note": "[Al with 1 CH₃] + Al(CH₃)₃ → [Al with 2 CH₃] + AlF(CH₃)₂. It starts from a rebuilt surface, 0.97 eV below the prepared one in r²SCAN+rVV10, in which the Al atom has moved 5.5 Å and has 3 F and 3 O as neighbours. With 1 CH₃, 1 of the surface's own F has gone to a new site, and that state's energy includes this, on which the methods can differ much. With 2 CH₃, the Al atom has moved 2.2 Å from its place in the rebuilt surface. By a learned potential, the surface with 2 CH₃ on its Al atom and 2 F fewer is metastable by about 1.5 eV. Its own record lists a doubt.", "r²SCAN+rVV10": 0.87, "HSE06-D3(BJ)": 0.83, "rev-vdW-DF2": 0.79, "RPBE": 0.86, "ωB97M-V": 0.83}, {"member": "fluorinated α-Al₂O₃(0001), with 15.3 F per nm²", "note": "[Al with 1 CH₃] + Al(CH₃)₃ → [Al with 2 CH₃] + AlF(CH₃)₂. Its own record lists a doubt.", "r²SCAN+rVV10": 1.13, "HSE06-D3(BJ)": 1.02, "rev-vdW-DF2": 1.04, "RPBE": 1.29, "ωB97M-V": 1.06}], "agreement": {"margin": 0.03, "all methods but RPBE": {"on_each_member's_sign": {"agree": 3, "disagree": 0}, "on_each_pair's_order": {"agree": 3, "disagree": 0}}, "all methods": {"on_each_member's_sign": {"agree": 3, "disagree": 0}, "on_each_pair's_order": {"agree": 3, "disagree": 0}}, "HSE06-D3(BJ) against r²SCAN+rVV10": {"on_each_member's_sign": {"agree": 3, "disagree": 0}, "on_each_pair's_order": {"agree": 3, "disagree": 0}, "mean_difference": -0.0733, "mean_absolute_difference_as_percent_of_the_mean_size": 9.8, "mean_absolute_difference_in_changes_between_members_as_percent_of_their_mean_size": 8.0}, "rev-vdW-DF2 against r²SCAN+rVV10": {"on_each_member's_sign": {"agree": 3, "disagree": 0}, "on_each_pair's_order": {"agree": 3, "disagree": 0}, "mean_difference": -0.0433, "mean_absolute_difference_as_percent_of_the_mean_size": 9.3, "mean_absolute_difference_in_changes_between_members_as_percent_of_their_mean_size": 14.8}, "ωB97M-V against r²SCAN+rVV10": {"on_each_member's_sign": {"agree": 3, "disagree": 0}, "on_each_pair's_order": {"agree": 3, "disagree": 0}, "mean_difference": -0.04, "mean_absolute_difference_as_percent_of_the_mean_size": 5.3, "mean_absolute_difference_in_changes_between_members_as_percent_of_their_mean_size": 6.8}, "RPBE against r²SCAN+rVV10": {"on_each_member's_sign": {"agree": 3, "disagree": 0}, "on_each_pair's_order": {"agree": 3, "disagree": 0}, "mean_difference": 0.15, "mean_absolute_difference_as_percent_of_the_mean_size": 20.9, "mean_absolute_difference_in_changes_between_members_as_percent_of_their_mean_size": 35.2}}}, {"quantity": "the energy of the whole removal from this site by that reagent, in eV", "methods_and_checks": ["A model of a step in thermal atomic layer etching. Materials and reagents are varied systematically, so this pair needn't be a known or workable etch. Each value is the energy of its equation's right side less the left, so a large positive one is a very unfavourable step. What isn't in square brackets is a gas. Each gas is the one written molecule, though some would condense or form dimers, as those of Al and Ga do strongly. Plane-wave PAW DFT, with no zero-point terms. Learned potentials proposed the structures, r²SCAN+rVV10 converged them, and any other method is a single point on those. RPBE has no dispersion term, so can put a state that dispersion binds, as it does a large adsorbed molecule, far too high. This sort missed our check against the temperatures at which chlorosilanes and TiCl₄ begin to etch fluoride powders, which tests only an order. Over 17 cases, the energy of an atom's whole removal from one flat face in r²SCAN+rVV10 put 28 of 38 like pairs (74%) in the measured order, where the mark was 75% and chance gives 50%. Those cases rest on seven slabs, and no other ligand or sort of surface was tested. With two or more ligands on the atom, one search alone can miss a far lower form. "], "members": [{"member": "amorphous Al₂O₃ with 7.2 F per nm²", "note": "[surface] + 2 Al(CH₃)₃ → [vacancy] + 3 AlF(CH₃)₂. The whole face can rebuild to a lower form. Its own record lists a doubt.", "r²SCAN+rVV10": 2.78, "HSE06-D3(BJ)": 2.67, "rev-vdW-DF2": 2.18, "RPBE": 1.18, "ωB97M-V": 2.6}, {"member": "fluorinated α-Al₂O₃(0001), with 10.2 F per nm²", "note": "[surface] + 2 Al(CH₃)₃ → [vacancy] + 3 AlF(CH₃)₂. It starts from a rebuilt surface, 0.97 eV below the prepared one in r²SCAN+rVV10, in which the Al atom has moved 5.5 Å and has 3 F and 3 O as neighbours. Its own record lists a doubt.", "r²SCAN+rVV10": 3.92, "HSE06-D3(BJ)": 3.75, "rev-vdW-DF2": 3.31, "RPBE": 2.29, "ωB97M-V": 3.74}, {"member": "fluorinated α-Al₂O₃(0001), with 15.3 F per nm²", "note": "[surface] + 2 Al(CH₃)₃ → [vacancy] + 3 AlF(CH₃)₂. Its own record lists a doubt.", "r²SCAN+rVV10": 4.32, "HSE06-D3(BJ)": 4.06, "rev-vdW-DF2": 3.43, "RPBE": 1.87, "ωB97M-V": 4.11}], "agreement": {"margin": 0.03, "all methods but RPBE": {"on_each_member's_sign": {"agree": 3, "disagree": 0}, "on_each_pair's_order": {"agree": 3, "disagree": 0}}, "all methods": {"on_each_member's_sign": {"agree": 3, "disagree": 0}, "on_each_pair's_order": {"agree": 2, "disagree": 1}}, "HSE06-D3(BJ) against r²SCAN+rVV10": {"on_each_member's_sign": {"agree": 3, "disagree": 0}, "on_each_pair's_order": {"agree": 3, "disagree": 0}, "mean_difference": -0.18, "mean_absolute_difference_as_percent_of_the_mean_size": 4.9, "mean_absolute_difference_in_changes_between_members_as_percent_of_their_mean_size": 9.7}, "rev-vdW-DF2 against r²SCAN+rVV10": {"on_each_member's_sign": {"agree": 3, "disagree": 0}, "on_each_pair's_order": {"agree": 3, "disagree": 0}, "mean_difference": -0.7, "mean_absolute_difference_as_percent_of_the_mean_size": 19.1, "mean_absolute_difference_in_changes_between_members_as_percent_of_their_mean_size": 18.8}, "ωB97M-V against r²SCAN+rVV10": {"on_each_member's_sign": {"agree": 3, "disagree": 0}, "on_each_pair's_order": {"agree": 3, "disagree": 0}, "mean_difference": -0.19, "mean_absolute_difference_as_percent_of_the_mean_size": 5.2, "mean_absolute_difference_in_changes_between_members_as_percent_of_their_mean_size": 1.9}, "RPBE against r²SCAN+rVV10": {"on_each_member's_sign": {"agree": 3, "disagree": 0}, "on_each_pair's_order": {"agree": 2, "disagree": 1}, "mean_difference": -1.89, "mean_absolute_difference_as_percent_of_the_mean_size": 51.5, "mean_absolute_difference_in_changes_between_members_as_percent_of_their_mean_size": 55.2}}}]}